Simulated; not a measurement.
{"formula": "CaRuO4F", "space_group": "C2/m", "property": "Mössbauer parameters", "of": {"nucleus": "99Ru"}, "method": {"name": "r²SCAN", "program": "dft", "known_error": "In our tests its isomer shifts missed 11 measured ones by 0.06 mm/s on average, of a range of 1.9."}, "notes": ["The parameters are for atoms at rest. Velocities are for the γ ray of 89.4 keV. The coupling is eQVzz, for the excited level's tabulated quadrupole moment Q of +231 mb (Stone, IAEA, INDC(NDS)-0833, 2021).", "The hyperfine field rests on the calculated magnetic order, leaves out its orbital and dipolar parts, which can be as large, and isn't given as a value. In our tests on two oxides, with parallel spins, it was 0.9 and 2.9 times the measured one.", "The isomer shift is against Ru metal, from the density at the nucleus by a straight line that is fitted to the measured shifts of 11 sites. Four of those are complex ions, which we calculated in salts of our own choice. We haven't compared this nucleus's calculated couplings with measured ones.", "The gradients are those of the magnetic state, whose order, uneven filling of the orbitals or slight distortion can give a site a gradient or an asymmetry that the structure's symmetry forbids.", "The gradient at Ru depends on how its open d shell is filled, which spin–orbit coupling, left out here, can change. In our tests on four salts of Fe with nearly degenerate d orbitals, the splittings were mostly 1.6 to 3 times too large.", "The remaining notes are on the crystal's structure and ground state.", "r²SCAN can choose the wrong magnetic order, or give one to a crystal that really has none."], "caution": "The crystal's structure or ground state is in some doubt; see the notes after the results.", "values": {"sites": {"Ru": {"isomer_shift_mm_per_s": 0.76, "quadrupole_coupling_mm_per_s": -1.11, "Vzz_1e21_V_per_m2": -14.3, "asymmetry": 0.12, "Vzz_axis": "at 57° to its shortest bond (to O)", "contact_hyperfine_field_T": null}}}, "structure": {"cell": {"a": 9.287, "b": 7.473, "c": 6.97, "beta": 104.52}, "sites": [["Ca", "4i", 0.1861, 0, 0.1093], ["Ru", "4i", 0.3532, 0, 0.7193], ["O", "4i", 0.2385, 0, 0.4872], ["O", "4i", 0.4596, 0, 0.2606], ["O", "8j", 0.187, 0.3191, 0.146], ["F", "4i", 0.0294, 0, 0.8221]], "relaxed_in": "r²SCAN", "starting_structure": "a calculated one from the Alexandria database"}, "ground_state": {"method": "r²SCAN", "program": "dft", "energy_above_hull_meV_per_atom": 152, "magnetic_order": "antiferromagnetic"}, "notes_on_the_results": {"notes": ["At Ru the calculation gives a contact hyperfine field of size 16.4 T.", "By Löwdin's projections, Ru's d orbitals hold 5.85 electrons, and dxy + dx²−y² − (dxz + dyz)/2 − dz² is −0.27, with z along the axis of Vzz. These counts move charge from anions to cations, so they compare only between sites with like neighbours, and to about 0.03 electron. A positive imbalance makes Vzz more positive, but uneven p orbitals, which aren't counted, often outweigh it.", "The remaining notes are on the crystal's structure and ground state.", "Against the structure on which the magnetic orders were first compared, the lowest one's relaxation strains the crystal by up to 1.8% and shifts atoms by up to 0.10 Å.", "Without a U, the gap in r²SCAN of a compound with moments on an open d shell can be several times too narrow.", "The ground state leaves out spin–orbit coupling, which is strong on Ru, and can change or remove the moments, and with them the order and any gap."]}, "run_times": {"this_property": ["r²SCAN single point with electric field gradients (14 atoms, 192 k-points, spin-polarised): 33 s on 16 vCPUs (AMD EPYC).", "r²SCAN single point (14 atoms, 192 k-points, spin-polarised): 42 s on 16 vCPUs (AMD EPYC).", "Together these used 20 vCPU-minutes."]}}